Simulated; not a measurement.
{"formula": "MnNpTiO6", "space_group": "P-31c", "property": "refractive index and optical absorption", "method": {"name": "r²SCAN+U by independent particles, moved to HSE06's gap, without excitons, local fields, phonons or spin–orbit coupling", "program": "dft", "known_error": "We have no test on magnets, and in our tests on 54 other crystals with direct gaps over 1.2 eV, it missed the refractive index measured below the gap by 3% on average."}, "notes": ["In a magnet one shift for all transitions is crude, and those within an ion's own shell, which colour many such crystals, are missing. With Np, spin–orbit coupling could lower the edge by anything from almost nothing to about 1.2 eV, and no value from this spectrum is corrected for that. If p, d or f levels of Np form a band edge, spin–orbit coupling mixes them, which can brighten a weak or forbidden transition, though not one that parity forbids. r²SCAN+U misplaces the f levels of Np, so the transitions from or to them are unreliable.", "Spin–orbit coupling, which is left out, splits a partly filled f shell, and may change the gap and this spectrum markedly.", "The onsets share the error of HSE06's gap. We have no test on such magnets, and in our tests on four magnetic dioxides of actinides HSE06 missed the measured gap by 0.3 eV on average.", "Coordinates of k are in the reciprocal axes of the conventional cell.", "The remaining notes are on the crystal's structure and ground state.", "A partly filled 5f shell has several states in r²SCAN, and a calculation can end in one that is up to 0.1 eV per atom above the lowest, with another gap and another ranking of the magnetic orders.", "The ground state's moments on neptunium are the spins alone, without the orbital moments that spin–orbit coupling brings. The real moments on neptunium, and their order, may be quite different, or they may vanish.", "r²SCAN puts the filled 5f levels of neptunium too high and the empty ones too low, so the real gap may be much wider than r²SCAN's, as it was by 1.5 to 2 eV in our tests of three dioxides.", "r²SCAN+U can choose the wrong magnetic order, or give one to a crystal that really has none."], "values": {"refractive_index_at_long_wavelengths": 2.37, "electronic_permittivity": 5.62, "refractive_index_at_589_nm": 2.54, "refractive_index_at_589_nm_by_polarisation": {"across c": 2.66, "along c": 2.3}, "birefringence_at_long_wavelengths": 0.302, "birefringence_at_589_nm": 0.362, "abbe_number": 7.4, "onset_of_direct_absorption_at_1_per_μm_eV": 2.75, "onset_above_band_gap_eV": 0.11, "onset_of_direct_absorption_at_10_per_μm_eV": 2.92, "direct_absorption_at_589_nm_per_μm": 0, "efficiency_of_an_ideal_solar_cell_0.5_μm_thick_by_direct_absorption_percent": 7.4}, "structure": {"cell": {"a": 5.326, "c": 9.014}, "sites": [["Mn", "2b", 0, 0, 0], ["Np", "2c", "1/3", "2/3", 0.25], ["Ti", "2d", "2/3", "1/3", 0.25], ["O", "12i", 0.0131, 0.3581, 0.6348]], "relaxed_in": "r²SCAN+U (U = 1.7 eV on Mn and 1.4 eV on Ti)", "starting_structure": "a calculated one from the Alexandria database"}, "ground_state": {"method": "r²SCAN+U", "program": "dft", "energy_above_hull_meV_per_atom": 84, "magnetic_order": "ferromagnetic"}, "notes_on_the_results": {"notes": ["Every transition is moved up by 0.97 eV, which makes the least direct gap 2.75 eV, as in HSE06. The band gap in HSE06 is 2.64 eV, and without phonons nothing is absorbed between the two.", "The transition across r²SCAN+U's least direct gap, at a point near k = (0.5, −0.17, 0.13), is weak: its Kane energy 2|p|²/m is 0.01 eV, as a mean over polarisations (0.02 across c and 0.00 along c). The first transition at that point whose mean Kane energy is 1 eV or more lies 1.53 eV higher.", "Up to 10 eV, the mean ε₂, smoothed by 0.1 eV, has peaks of 3.3 at 3.3 eV, 5.7 at 4.7 eV, 5.9 at 5.9 eV and 5.3 at 9.0 eV.", "Sunlight (AM1.5G) offers 4.6 mA/cm² above the band gap of 2.64 eV, of which a film 500 nm thick on a mirror, with no reflection at its front, absorbs 3.4 by direct transitions. With only the radiative loss of a perfect absorber with that gap, a film's efficiency would be 7.4%."]}, "run_times": {"this_property": ["HSE06 single point with band energies, 2 runs (18 atoms, 48 k-points, bands at 5 k-points, spin-polarised): 3.0 to 3.7 min each on 16 vCPUs (Intel Xeon).", "PBEsol+U single point, 2 runs (18 atoms, 18 k-points, spin-polarised): 8 to 13 s each on 4 vCPUs (Intel Xeon).", "PBEsol+U search for the lowest filling of the orbitals (18 atoms, 18 k-points, spin-polarised, light settings): 2.3 min on 4 vCPUs (Intel Xeon).", "r²SCAN+U single point with independent-particle optics, 2 runs (18 atoms, 192 k-points, spin-polarised): 52 s (1 k-point for the optics, 70 empty bands) and 7.6 min (94 empty bands, k·p interpolation between the k-points) on 16 vCPUs (Intel Xeon).", "Together these used 4.2 vCPU-hours."]}}